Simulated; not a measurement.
{"formula": "ScNiAs2", "space_group": "P4/nmm", "property": "optical response and colour of a metal", "method": {"name": "r²SCAN", "program": "dft", "known_error": "In our tests on 21 metals, its reflectance near 633 nm missed the measured one by 4 percentage points in the median, but by 19 to 28 in copper, TiN and AuAl₂, and in an earlier test by 38 in VN."}, "notes": ["The spectrum is that of independent particles, without local fields or spin–orbit coupling. The free electrons' damping isn't calculated, but taken as 0.1 eV. The transitions between bands are smeared by 0.1 eV, and their lifetimes, which would smooth peaks and dips, are left out.", "A reflectance is a flat surface's at normal incidence, and the colour is that of its mirror reflection in daylight. They and ε are means over polarisations. The film is free-standing and has that mean ε, and the sunlight is AM1.5G. The sphere is far smaller than the wavelength, and a value for a range is a mean over photon energy.", "The lowest plasmon is taken as the first energy at which ε₁ rises through zero with an ε₂ under 2, or under 5 if that zero is sharp. The strongest peak of energy loss can lie far higher. Over 8 eV ε₁ often grazes zero, so the plasmon can be many eV wide, and another zero could have counted. Its energy hasn't been tested against measurement."], "structure": {"origin_choice": 2, "cell": {"a": 3.823, "c": 8.975}, "sites": [["Sc", "2c", 0.25, 0.25, 0.2631], ["Ni", "2a", 0.75, 0.25, 0], ["As", "2b", 0.75, 0.25, 0.5], ["As", "2c", 0.25, 0.25, 0.8479]], "relaxed_in": "r²SCAN", "starting_structure": "a calculated one from the Alexandria database"}, "values": {"unscreened_plasma_energy_of_free_electrons_eV": 4.27, "least_unscreened_plasma_energy_over_polarisations_eV": 3.09, "polarisation_of_plasmon_and_onset": "across c", "lowest_plasmon_eV": 18.35, "interband_onset_eV": null, "reflectance_percent": {"450 nm": 53, "550 nm": 52, "633 nm": 58, "650 nm": 58}, "permittivity_at_633_nm": {"ε1": -5.9, "ε2": 17}, "interband_ε2": {"0.5 eV": 126, "0.75 eV": 66, "1 eV": 42, "1.25 eV": 25, "1.5 eV": 18, "2 eV": 16, "3 eV": 13, "5 eV": 7.2}, "plasmonic_quality_−ε1/ε2_at_633_nm": 0.35, "colour_CIELAB": {"L*": 78, "a*": 4, "b*": 1, "C*": 4}, "sunlight_absorbed_by_an_opaque_piece_percent": 37, "daylight_through_a_10_nm_film_percent": 28, "width_of_hyperbolic_range_eV": 0.0, "absorption_of_a_small_sphere_in_water_um2_per_um3": {"400 to 700 nm": 16, "700 to 1350 nm": 5.2}, "mean_interband_ε2_from_800_to_2500_nm": 49}, "ground_state": {"method": "r²SCAN", "program": "dft", "energy_above_hull_meV_per_atom": 110, "magnetic_order": "none"}, "notes_on_the_results": {"notes": ["The free electrons' plasma energy is 4.27 eV (4.8 across c and 3.1 along c). The plasmon is given for light polarised across c, where the crystal conducts best. That polarisation's ε₁ first rises through zero at 5.28 eV, but with an ε₂ of 6.1 that is too damped to count as a plasmon. The lowest zero that is sharp, or has little loss, is the plasmon at 18.35 eV.", "For light polarised across c, the ε₂ of the transitions between bands is already over 1 at 0.3 eV, the lowest energy that is looked at, so no onset is given. A clear window, in which it stays under 1 just above the plasmon, is looked for only where the plasmon lies under 5 eV.", "At 633 nm, by axis, ε is −11 + 19i across c and 3.7 + 14i along c. Depending on the polarisation, it reflects 66% across c and 43% along c, a contrast of 22 points by the unrounded values.", "The absorption of a small sphere of it in water has no strong, clear peak between 0.5 and 5 eV, but rises to 67 μm² per μm³ by 5 eV. The sphere's plasmon needs ε₁ near −3.5 and a small ε₂.", "From 1.45 eV to 4.71 eV, ε₁ is negative for one polarisation and positive for another, and that is the widest of several such stretches. But to count as hyperbolic it has to be larger in size than ε₂ in both, and no such range is 0.05 eV wide. Within that stretch it comes nearest at 2.73 eV, where ε is −7.1 + 14i across c and 6.1 + 12i along c."]}, "run_times": {"this_property": ["r²SCAN single point with independent-particle optics (8 atoms, 432 k-points, 122 bands, k·p interpolation between the k-points): 93 s on 4 vCPUs (AMD EPYC)."]}}